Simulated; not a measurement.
{"material": "amorphous Si₅₄Ca₄₆ oxide", "family": "silicate glasses and oxynitrides", "design": {"base": "Si", "second": "Ca", "second_percent": 46, "third": null, "third_percent": 0, "fourth": null, "fourth_percent": 0, "nitrogen": 0}, "nominal_atomic_percent": {"Ca": 18.11, "O": 60.63, "Si": 21.26}, "method": "One cell of this glass, which learned potentials quenched from the melt and DFT then relaxed. One cell's values scatter about the glass's. Springs kept the hot anions from pairing. So fast a quench leaves more disorder than a real glass has, and the composition may really crystallise or unmix. VASP then calculated the cells in r²SCAN+rVV10 at one k-point, without spin. A cell counts as relaxed if no force is over 0.15 eV/Å. A learned potential proposes how the ions follow a strain or a field, and directions in which it slides are pinned. That can leave one cell's modulus a fifth too high. The moduli are Voigt's averages, an upper bound. Neighbours are counted within 1.32 times the cation's usual distance to its three nearest anions, and their means are over the cations. The mean bond length averages each kind of bond's median. The formation energy is from the elements' crystals and molecules, whose runs had their own cutoff and k-meshes, with no correction. The electrons' responses are plain r²SCAN's. The spectrum is of independent electrons on a finer mesh, with the empty bands raised by HSE06's shift. Tauc's line is fitted where α is 30,000 to 200,000 per cm, and no gap is given where it ends well below the cells' lowest transitions. The index is at 633 nm, from ε∞ in a finite field, with that spectrum's dispersion.", "check_against_measurements": {"summary": "Against measurements on dense films and bulk glasses of oxides and oxynitrides, this method's mean error, and its root-mean-square error in a change, were: density 1% low and 5% (45 cases); Young's modulus 18% low and 21% (29 cases); index 1% high and 3% (34 cases); dielectric constant κ 3% low and 37% (76 cases); Tauc gap 13% low and 23% (31 cases, and 1 with no value). Over amorphous materials of all sorts, they were 1% high and 2% for 50 bond lengths, and 1% high and 13% for 53 coordination numbers. No formation energy or thermal conductivity was compared.", "properties": {"density": {"bar": "met", "least_change_taken_as_resolved": "12%"}, "Young's modulus": {"bar": "missed, with an error in a change of 21% (23% among films), against a bar of 11% and 64% for predicting no change", "least_change_taken_as_resolved": "26%"}, "refractive index": {"bar": "missed, with an error in a change of 4.1% among films, against a bar of 3.5% and 19% for predicting no change", "least_change_taken_as_resolved": "7%"}, "dielectric constant κ": {"bar": "missed, with an error in a change of 37% (45% among films), against a bar of 15% and 90% for predicting no change", "least_change_taken_as_resolved": "57%"}, "Tauc gap": {"bar": "missed, with an error in a change of 23%, against a bar of 9% and 39% for predicting no change", "least_change_taken_as_resolved": "26%"}, "mean bond length": {"bar": "missed, with an error in a change of 2.7% among films, against a bar of 2% and 22% for predicting no change", "least_change_taken_as_resolved": "4%"}, "mean coordination number": {"bar": "missed, with an error in a change of 13% (15% among films), against a bar of 10% and 69% for predicting no change", "least_change_taken_as_resolved": "17%"}}}, "atoms_in_the_cell": {"Ca": 18, "O": 60, "Si": 21}, "density_g_per_cm3": 2.763, "youngs_modulus_gpa": 76.466, "mean_coordination": 4.949, "mean_bond_length_angstrom": 2.039, "formation_energy_ev_per_atom": -3.195, "bulk_modulus_gpa": 55.954, "shear_modulus_gpa": 30.052, "failures": [], "structure_from_the_learned_potential": {"cubic_cell_side_angstrom": 11.135, "positions_angstrom": {"Ca": [[8.849, 4.529, 3.519], [3.459, 8.618, 10.132], [2.75, 0.428, 1.093], [10.992, 3.268, 9.37], [8.864, 6.128, 9.333], [6.585, 10.028, 0.066], [3.279, 3.237, 7.592], [10.731, 5.343, 6.771], [3.674, 3.133, 3.915], [11.039, 8.992, 10.41], [4.719, 8.824, 6.238], [3.347, 4.313, 11.08], [9.271, 0.255, 8.176], [1.471, 8.418, 3.429], [6.87, 0.794, 3.462], [6.028, 6.61, 0.704], [11.029, 5.631, 0.652], [0.608, 0.021, 5.608]], "O": [[10.089, 1.169, 10.168], [1.363, 6.275, 2.717], [5.881, 2.893, 3.298], [0.066, 2.193, 4.725], [5.103, 7.984, 3.327], [0.066, 8.772, 6.41], [7.597, 8.232, 1.262], [4.373, 6.306, 10.294], [9.547, 0.704, 5.954], [6.521, 5.579, 3.322], [9.351, 6.966, 7.26], [4.468, 4.1, 5.832], [9.128, 3.363, 5.74], [5.472, 6.602, 5.522], [7.484, 2.23, 7.581], [7.059, 4.623, 6.327], [8.75, 2.016, 3.649], [7.311, 0.41, 9.492], [2.446, 4.824, 9.027], [2.503, 1.944, 5.557], [11.12, 5.548, 9.18], [5.178, 1.861, 8.715], [4.585, 4.729, 1.816], [8.656, 9.301, 6.237], [9.734, 7.39, 11.07], [6.38, 10.101, 5.157], [11.104, 1.63, 1.416], [1.555, 6.882, 7.542], [2.498, 8.595, 5.593], [2.949, 0.822, 8.49], [1.116, 3.727, 0.241], [7.522, 7.782, 4.405], [9.149, 6.091, 2.046], [1.588, 7.268, 10.219], [0.46, 0.365, 7.9], [7.144, 4.196, 1.308], [1.617, 10.537, 10.308], [9.56, 10.765, 1.277], [9.791, 9.224, 8.602], [10.154, 8.487, 2.237], [0.911, 3.46, 7.008], [4.883, 8.522, 0.757], [2.289, 2.39, 2.258], [6.789, 6.776, 9.658], [10.611, 5.581, 4.561], [3.105, 9.588, 2.403], [4.527, 10.792, 10.338], [5.187, 5.431, 7.924], [0.055, 4.011, 2.564], [4.803, 8.03, 8.304], [8.411, 1.938, 0.93], [2.113, 9.447, 8.039], [3.538, 2.059, 10.758], [0.12, 10.377, 3.514], [7.031, 3.046, 10.091], [9.318, 4.189, 10.909], [5.584, 10.556, 2.202], [8.552, 10.118, 3.662], [1.72, 4.264, 4.578], [9.108, 4.206, 8.113]], "Si": [[5.314, 6.657, 9.024], [8.14, 3.622, 7.017], [4.674, 9.209, 2.204], [9.798, 1.121, 0.594], [9.912, 10.023, 2.731], [6.156, 6.99, 4.067], [1.263, 2.958, 5.527], [4.101, 1.04, 9.668], [1.683, 10.93, 8.729], [6.785, 1.833, 9.026], [9.712, 8.492, 7.174], [5.949, 4.226, 2.436], [1.49, 6.119, 9.068], [9.03, 7.54, 1.402], [0.916, 2.928, 1.633], [7.76, 9.34, 4.894], [8.037, 3.36, 0.201], [1.59, 8.378, 6.898], [5.518, 5.151, 6.372], [0.687, 5.155, 3.621], [9.583, 1.956, 4.991]]}}, "structure_relaxed_by_dft": {"cubic_cell_side_angstrom": 11.092, "positions_angstrom": {"Ca": [[8.804, 4.53, 3.536], [3.439, 8.572, 10.106], [2.662, 0.416, 1.14], [10.965, 3.225, 9.318], [8.82, 6.084, 9.304], [6.56, 9.985, 0.033], [3.284, 3.219, 7.556], [10.696, 5.326, 6.75], [3.67, 3.147, 3.876], [10.973, 8.969, 10.426], [4.733, 8.851, 6.251], [3.348, 4.28, 11.066], [9.218, 0.247, 8.108], [1.501, 8.369, 3.431], [6.853, 0.802, 3.432], [6.007, 6.592, 0.734], [10.984, 5.605, 0.641], [0.625, 0.018, 5.569]], "O": [[10.027, 1.175, 10.098], [1.374, 6.253, 2.68], [5.9, 2.894, 3.338], [0.096, 2.172, 4.685], [5.088, 7.984, 3.322], [0.078, 8.729, 6.392], [7.559, 8.217, 1.289], [4.373, 6.243, 10.284], [9.515, 0.684, 5.883], [6.494, 5.586, 3.291], [9.302, 6.93, 7.242], [4.437, 4.117, 5.796], [9.123, 3.343, 5.695], [5.462, 6.606, 5.513], [7.427, 2.22, 7.501], [7.05, 4.608, 6.226], [8.746, 2.027, 3.575], [7.267, 0.397, 9.416], [2.459, 4.787, 9.003], [2.527, 1.939, 5.538], [11.077, 5.502, 9.148], [5.126, 1.843, 8.657], [4.509, 4.671, 1.893], [8.635, 9.283, 6.227], [9.675, 7.347, 11.019], [6.376, 10.097, 5.127], [11.017, 1.629, 1.41], [1.571, 6.851, 7.527], [2.52, 8.587, 5.591], [2.869, 0.886, 8.516], [1.117, 3.7, 0.252], [7.523, 7.77, 4.384], [9.091, 6.045, 2.03], [1.573, 7.227, 10.205], [0.432, 0.373, 7.851], [7.061, 4.175, 1.269], [1.565, 10.524, 10.305], [9.547, 10.686, 1.225], [9.771, 9.193, 8.588], [10.133, 8.43, 2.221], [0.901, 3.438, 6.982], [4.861, 8.49, 0.756], [2.238, 2.364, 2.298], [6.774, 6.789, 9.656], [10.574, 5.617, 4.548], [3.098, 9.578, 2.407], [4.509, 10.697, 10.229], [5.235, 5.374, 7.912], [0.028, 4.01, 2.567], [4.753, 7.962, 8.276], [8.315, 1.883, 0.898], [2.104, 9.426, 8.045], [3.594, 2.016, 10.812], [0.164, 10.341, 3.459], [6.982, 3.037, 10.016], [9.282, 4.14, 10.879], [5.588, 10.533, 2.169], [8.551, 10.093, 3.633], [1.715, 4.264, 4.562], [9.065, 4.178, 8.071]], "Si": [[5.305, 6.611, 9.007], [8.111, 3.605, 6.951], [4.666, 9.196, 2.196], [9.73, 1.105, 0.568], [9.899, 9.975, 2.696], [6.146, 6.994, 4.057], [1.276, 2.945, 5.502], [4.075, 1.027, 9.653], [1.635, 10.908, 8.721], [6.737, 1.822, 8.952], [9.681, 8.456, 7.162], [5.92, 4.212, 2.448], [1.492, 6.08, 9.047], [8.982, 7.501, 1.399], [0.882, 2.915, 1.649], [7.757, 9.33, 4.873], [7.976, 3.33, 0.186], [1.605, 8.351, 6.893], [5.51, 5.146, 6.337], [0.682, 5.157, 3.607], [9.567, 1.942, 4.925]]}}, "run_times": ["melt and quench on the learned potential PET-MAD-S 1.6 (with VASP's single points, to correct its pressure), 6 runs (99 atoms): 5,207 to 6,918 s each on 4 vCPUs (AMD EPYC).", "r²SCAN+rVV10 relaxation in VASP, 6 runs (99 atoms): 502 to 2,228 s each on 16 vCPUs (AMD EPYC).", "r²SCAN response to a field in VASP, 4 runs (99 atoms): 936 to 1,716 s each on 16 vCPUs (AMD EPYC, Intel Xeon).", "r²SCAN+rVV10 force constants in VASP, 4 runs (99 atoms): 556 to 968 s each on 16 vCPUs (AMD EPYC, Intel Xeon).", "r²SCAN+rVV10 elastic constants in VASP, 6 runs (99 atoms): 970 to 2,427 s each on 16 vCPUs (AMD EPYC).", "HSE06 levels in VASP, 4 runs (99 atoms): 161 to 261 s each on 16 vCPUs (AMD EPYC, Intel Xeon).", "r²SCAN optical spectrum in VASP, 4 runs (99 atoms): 667 to 1,109 s each on 16 vCPUs (AMD EPYC)."]}